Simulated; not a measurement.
{"formula": "CmHI2", "space_group": "R3m", "property": "band gap", "method": {"name": "HSE06, without phonons or spin–orbit coupling, but for the values that name the coupling", "program": "dft", "known_error": "We have no test on such magnets, and in our tests on four magnetic dioxides of actinides HSE06 missed the measured gap by 0.3 eV on average."}, "notes": ["Whether the gap is direct is judged in the zone of the magnetic cell, which is 4 times as large as the crystal's primitive cell and folds its bands.", "That is with the moments along c, and is only an estimate, since a magnet's band edges may be other states in the two methods.", "The remaining notes are on the crystal's structure and ground state.", "Nearly all the compounds of Cm from which the hull is built are copies of like elements' compounds, so a missing competing phase is likelier than usual.", "r²SCAN+rVV10 can choose the wrong magnetic order, or give one to a crystal that really has none."], "values": {"band_gap_eV": 3.73, "gap_type": "indirect", "least_direct_gap_eV": 3.76, "band_gap_with_spin_orbit_eV": 3.3}, "structure": {"cell": {"a": 4.049, "c": 23.263}, "sites": [["Cm", "3a", 0, 0, 0], ["H", "3a", 0, 0, 0.3333], ["I", "3a", 0, 0, 0.5744], ["I", "3a", 0, 0, 0.7588]], "relaxed_in": "r²SCAN+rVV10", "starting_structure": "a guess, made by putting other elements into another crystal's structure, with its cell estimated from like compounds, by learned potentials and a fit to DFT's volumes"}, "ground_state": {"method": "r²SCAN+rVV10", "program": "dft", "energy_above_hull_meV_per_atom": 0, "band_gap_eV": 2.74, "band_gap_with_spin_orbit_eV": 2.3, "magnetic_order": "antiferromagnetic"}, "notes_on_the_results": {"notes": ["The gap with spin–orbit coupling is HSE06's, less the 0.43 eV that the coupling takes from the gap in r²SCAN+rVV10 on this structure."]}, "run_times": {"this_property": ["HSE06 single point with band energies (16 atoms, 20 k-points, bands at 8 k-points, spin-polarised): 12 min on 16 vCPUs (Intel Xeon)."]}}